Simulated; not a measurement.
{"formula": "BaSrTe2", "space_group": "R-3m", "property": "large polarons", "method": {"name": "r²SCAN+rVV10, by Fröhlich's model and Feynman's solution of it, from the band masses, the Born charges and the vibrations at Γ, with the response to a field in r²SCAN", "program": "dft", "known_error": "In our tests on six simple semiconductors and halides, the electrons' coupling lay within 20% of the value that follows from measurements in five (listed by Devreese, arXiv:cond-mat/0004497) and was half of it in CuCl (whose measured phonon we took from memory), and holes, edges of d or f bands and compounds of Pb, Bi or Po weren't tested."}, "notes": ["Spin–orbit coupling is left out. Where an edge is made of the levels of Te, other than s levels, it can change that carrier's mass severalfold, and the other values change with the mass.", "Masses are in electron masses, at the polar phonons' energy from each band edge, and α is the Fröhlich coupling. The model leaves out short-range forces, which can trap a carrier whatever its α.", "Here k is in the reciprocal vectors of the cell that is given.", "The remaining notes are on the crystal's structure and ground state.", "The gap in r²SCAN+rVV10 is typically 20 to 30% too narrow, by our tests.", "With spin–orbit coupling a gap in r²SCAN+rVV10 is usually too narrow, so it needn't be nearer the real one than the gap without."], "values": {"electron_frohlich_coupling": 1.57, "electron_polaron_binding_meV": 30, "electron_polaron_mass_m_e": 0.51, "hole_frohlich_coupling": 1.78, "hole_polaron_binding_meV": 34, "hole_polaron_mass_m_e": 0.86, "mean_longitudinal_polar_phonon_meV": 19}, "structure": {"cell": {"a": 4.836, "c": 23.716}, "sites": [["Ba", "3a", 0, 0, 0], ["Sr", "3b", 0, 0, 0.5], ["Te", "6c", 0, 0, 0.2457]], "relaxed_in": "r²SCAN+rVV10", "starting_structure": "a calculated one from the Alexandria database"}, "ground_state": {"method": "r²SCAN+rVV10", "program": "dft", "energy_above_hull_meV_per_atom": 7, "magnetic_order": "none"}, "notes_on_the_results": {"notes": ["ε∞ is 5.40 and ε₀ is 10.7, and 1/ε∞ − 1/ε₀, as a mean over directions, is 0.0915. The longitudinal polar modes that screen most lie at about 19 meV.", "Electrons, at the zone-boundary point k = (0, 0.5, 1): the conductivity mass is 0.37, and α uses ⟨√m⟩² = 0.41. Summed over the polar modes, α is 1.57, and with a mean phonon of 19 meV the length √(ħ/2mω) is 22.3 Å. The polaron is bound by 30.2 meV, and its mass is 0.51. With the band's anisotropy, the coupling adds to the polaron's mass, to first order, as α = 1.78 would in a round band. By direction and band, the masses run from about 0.27 to 1.3 or more, so one mass stands for them only roughly.", "Holes, at Γ: the conductivity mass is 0.61, and α uses ⟨√m⟩² = 0.53, over 3 bands. Summed over the polar modes, α is 1.78, and with a mean phonon of 19 meV the length √(ħ/2mω) is 19.6 Å. The polaron is bound by 34.5 meV, and its mass is 0.86. The bands' mixing, which is left out, would make the polaron heavier. By direction and band, the masses run from about 0.20 to 1.2 or more, so one mass stands for them only roughly. The band is no ellipsoid, and by a rough estimate its warping could change the polaron's mass by a tenth to a fifth.", "Each band within 0.12 eV of an edge is calculated out to 0.4 Å⁻¹ from it, and interpolated smoothly between the calculated directions. The conductivity mass is from the carriers' mean squared speed in those bands, by Boltzmann's weights. Their kT is set to two fifths of the phonons' energy, so that a parabolic band's current would be carried at that energy.", "For the coupling and the range of masses, a band is taken as a parabola in each direction, which understates α and the polaron's mass where it flattens further out. Where it doesn't reach the phonons' energy, the parabola is fitted where it comes nearest to that, and is rough. In the coupling, a split-off band counts by its Boltzmann factor at 300 K, or is left out if it's over 0.04 eV away and flat in some direction. A polaron's mass is the conductivity mass times the factor that Feynman's whole solution gives for the ellipsoid that best fits its band."]}, "run_times": {"this_property": ["r²SCAN+rVV10 finite-difference Γ-point phonons with their ground state (4 atoms, 108 k-points): 13 s on 16 vCPUs (AMD EPYC).", "r²SCAN DFPT permittivity and Born charges with their ground state (4 atoms, 108 k-points, further k-points of its own for the field's response): 27 s on 4 vCPUs (AMD EPYC).", "r²SCAN+rVV10 single point with band energies, 2 runs (4 atoms, 64 k-points): 9 s (bands at 56 k-points) and 19 s (bands at 98 k-points) on 4 vCPUs.", "Together these used 7.1 vCPU-minutes."]}}